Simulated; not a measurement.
{"formula": "BiSbSe3", "space_group": "Pnma", "property": "point defect", "of": {"defect": "Se on Sb's site"}, "method": {"name": "DD-RSH-CAM supercell at one k-point, with the atoms held where r²SCAN+rVV10 left them after a search in PBEsol, and corrected for its size", "program": "VASP 6.6.1, with our DFT code for the band gap and the permittivities, and pydefect 0.10.1 for the correction", "known_error": "This sort of defect wasn't checked systematically, but donors' levels deeper than 0.1 eV were 0.4 eV from measured ones on average, and anion vacancies' 0.2 eV."}, "notes": ["Charges from +1 to −1 were calculated, in a supercell of 60 atoms whose images lie 11.6 Å apart. There, at one mean-value k-point, away from Γ, VASP relaxed eleven defect structures with PBEsol, and then, with r²SCAN+rVV10, the best at each charge that the defect held. A relaxation stops, often at its first step in the second functional, once it is predicted to gain under 4 meV more in the first or 8 meV in the second, and that gain is counted. One that runs out of steps may have up to 50 meV left. The size correction (after Kumagai and Oba) uses a static permittivity of 16 to 128 by axis.", "Only the nearest neighbours are listed, so longer bonds may be left out.", "The remaining notes are on the crystal's structure and ground state.", "The ground state's band edges weren't searched for again with spin–orbit coupling, so its gap with that may be too wide. The ground state's two gaps alone don't show whether spin–orbit coupling has inverted the bands.", "Without spin–orbit coupling, the gap in r²SCAN+rVV10 of a compound of Pb, Bi or Po can be far wider than the real one, as it is in PbTe and Bi₂Te₃.", "With spin–orbit coupling a gap in r²SCAN+rVV10 is usually too narrow, unless the bands are inverted, so it needn't be nearer the real one than the gap without."], "caution": "Some of these results are doubtful; see the notes after them.", "values": {"host_band_gap_eV": 1.27, "stable_charges": [1, 0, -1], "transition_levels": [{"charges": "+1/0", "above_valence_band_eV": 0.74, "below_conduction_band_eV": 0.54}, {"charges": "0/-1", "above_valence_band_eV": 0.94, "below_conduction_band_eV": 0.34}]}, "structure": {"cell": {"a": 11.902, "b": 4.065, "c": 11.578}, "sites": [["Bi", "4c", 0.0098, 0.25, 0.1671], ["Sb", "4c", 0.3517, 0.25, 0.9546], ["Se", "4c", 0.0543, 0.25, 0.6293], ["Se", "4c", 0.2105, 0.25, 0.3049], ["Se", "4c", 0.3728, 0.25, 0.5556]], "relaxed_in": "r²SCAN+rVV10", "starting_structure": "a calculated one from the Materials Project"}, "ground_state": {"method": "r²SCAN+rVV10", "program": "our DFT code", "energy_above_hull_meV_per_atom": 5, "magnetic_order": "none"}, "notes_on_the_results": {"notes": ["VASP then ran DD-RSH-CAM on three of the defect's structures and on the perfect cell, with the atoms held. Those are the states that were stable in r²SCAN or might become so, and the hybrid hasn't tested any other charge. The valence-band top is the perfect cell's highest level, moved by r²SCAN's step from its k-point to the true top, and the gap of 1.3 eV is DD-RSH-CAM's by our DFT code. These values leave out spin–orbit coupling, which narrows the ground state's gap by 0.29 eV. DD-RSH-CAM's share of exact exchange falls from 100% at short range to 7% at long range, which is the inverse of the crystal's electronic permittivity, and is half way between at 0.4 Å.", "As the Fermi level rises through the gap, the defect's charge goes from +1 to 0, then −1. (+1/0) lies 0.74 eV above the valence-band top and 0.54 eV below the conduction-band bottom. (0/−1) lies 0.94 eV above the valence-band top and 0.34 eV below the conduction-band bottom.", "Counting from the valence-band top, the study from r²SCAN+rVV10's energies, in HSE06's gap of 1.3 eV, has (+1/0) at 0.73 eV; (0/−1) at 0.81 eV. That puts (+1/0) 0.60 eV and (0/−1) 0.53 eV below HSE06's conduction-band bottom.", "At a charge of +1, it has 5 Se at 2.36 to 3.21 Å, where Sb had 5 Se at 2.60 to 3.08 Å, and lies 0.4 Å off the site. At a charge of 0, with one unpaired electron and 69% of the atoms' spin on two Se, it has 2 Se at 2.34 to 2.39 Å, where Sb had 5 Se at 2.60 to 3.08 Å (of which 3 Se are now 3.05 to 3.56 Å away), and lies 0.5 Å off the site. At a charge of −1, it has 2 Se at 2.37 to 2.40 Å, where Sb had 5 Se at 2.60 to 3.08 Å (of which 3 Se are now 3.53 to 3.64 Å away), and lies 0.8 Å off the site.", "The charge 0 is stable by only 0.10 eV, which is within this method's error, so it may not be stable at all."]}, "run_times": {"this_property": ["Our DFT code, r²SCAN DFPT permittivity and Born charges with their ground state (20 atoms, 40 k-points, further k-points of its own for the field's response): 8 s on one H100 GPU.", "Our DFT code, RPA@r²SCAN dielectric matrix at one q-point with its ground state (20 atoms, 2 k-points, 2,337 empty bands, 100 eV screening cutoff): 74 s on 16 vCPUs (AMD EPYC).", "Our DFT code, DD-RSH-CAM single point (20 atoms, 32 k-points): 4.2 min on 32 vCPUs (AMD EPYC).", "Our DFT code, DD-RSH-CAM's screened stand-in single point with band energies (20 atoms, 32 k-points, bands at 3 k-points): 5.6 min on 32 vCPUs (AMD EPYC).", "Our DFT code, r²SCAN single point (20 atoms, 20 k-points): 20 s on 4 vCPUs (Intel Xeon 6975P-C).", "Our DFT code, r²SCAN single point (20 atoms, 84 k-points): 15 s on 16 vCPUs (AMD EPYC).", "Our DFT code, r²SCAN single point with band energies, 3 runs (20 atoms, 20 k-points): from 13 s (bands at 22 k-points) to 21 s (bands at 54 k-points) on 16 vCPUs (AMD EPYC), summing to 50 s.", "Our DFT code, r²SCAN single point with band energies, 3 runs (20 atoms): from 18 s (20 k-points, bands at 10 k-points) to 28 s (32 k-points, bands at 4 k-points) on 4 vCPUs, summing to 72 s.", "Our DFT code, HSE06 single point with band energies (20 atoms, 32 k-points, bands at 3 k-points): 4.4 min on 32 vCPUs (AMD EPYC).", "Our DFT code, r²SCAN DFPT Γ-point phonons, permittivity and Born charges with their ground state (20 atoms, 40 k-points, further k-points of its own for the field's response): 49 min on 4 vCPUs (AMD EPYC 7R43).", "pydefect, finite-size charge corrections, 12 runs: 2 to 4 s each on 4 vCPUs, summing to 40 s.", "Its runs, timed or not, include those on the perfect crystal, and the semilocal search for the defect's structures."]}}